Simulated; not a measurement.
{"formula": "SnO2", "space_group": "P4_2/mnm", "property": "point defect", "of": {"defect": "Mo on Sn's site"}, "method": {"name": "r²SCAN supercell at one k-point, searched from several starting structures in PBEsol, corrected for its size, and set against HSE06's band edges, with the energies of the states that are stable or nearly so from a larger supercell of 144 atoms", "program": "VASP 6.6.1, with our DFT code for the band edges and the permittivity, and pydefect 0.10.1 for the correction", "known_error": "Twenty-nine levels of Ti to Cu, nearly all in tetrahedral semiconductors, were 0.2 eV from measured ones on average, but both in gaps of over 3.5 eV were 0.8 too high; formation energies were 0.5 eV off for Schottky and Frenkel pairs, nearly all in halides, and a like calculation of neutral oxygen vacancies was 0.8 eV off; those tests had no larger supercell and no 4d or 5d guest."}, "notes": ["Charges from +2 to 0 were calculated, in a supercell of 72 atoms whose images lie 9.5 Å apart. There, at one mean-value k-point, away from Γ, VASP relaxed eleven defect structures with PBEsol, and then, with r²SCAN, the best at each charge that the defect held. A relaxation stops, often at its first step in the second functional, once it is predicted to gain under 4 meV more in the first or 8 meV in the second, and that gain is counted. One that runs out of steps may have up to 50 meV left. The size correction (after Kumagai and Oba) uses a static permittivity of 9.6 to 11.9 by axis.", "Where Mo has a partly filled d or f shell, its levels are less sure, since r²SCAN misplaces such a shell.", "Each charge's spin was chosen at a k-point that splits degenerate levels, and in PBEsol unless another came close there, so a higher one may be the true one. Only the nearest neighbours are listed, so longer bonds may be left out. HSE06 often makes so wide a gap too narrow, by a few tenths of an eV or, in the widest, by over 2 eV, so levels may lie further from one edge or both than is given, and one just inside the true gap may be missed. The edges' error also passes into the formation energies of charged states, and of those with a shallow or localised carrier.", "The remaining notes are on the crystal's structure and ground state.", "The gap of an oxide of Zn, Cd, In or tetravalent Sn in r²SCAN is often half the real one."], "caution": "Some of these results are doubtful; see the notes after them.", "structure": {"cell": {"a": 4.76, "c": 3.201}, "sites": [["Sn", "2a", 0, 0, 0], ["O", "4f", 0.3059, 0.3059, 0]], "relaxed_in": "r²SCAN", "starting_structure": "a measured one from the Crystallography Open Database"}, "values": {"host_band_gap_eV": 2.84, "stable_charges": [2, 1, 0], "further_charges_may_be_stable": true, "transition_levels": [{"charges": "+2/+1", "above_valence_band_eV": 1.43, "below_conduction_band_eV": 1.41}, {"charges": "+1/0", "above_valence_band_eV": null, "below_conduction_band_eV": null}], "formation_energy_with_fermi_level_at_valence_band_top_eV": {"+2": -3.78, "+1": -2.35, "0": null}, "formation_energy_with_fermi_level_in_mid_gap_eV": -0.94, "growth_for_these_energies": {"favours_the_defect": "most", "chemical_potentials_from_elements_at_0_K_eV": {"Mo": -0.72, "Sn": 0.0}, "in_equilibrium_with": ["solid MoO₂ from the Materials Project"]}, "unpaired_electrons": {"+2": 0, "+1": 1}, "capture_of_a_carrier": {"charge_before": 1, "captures": "hole", "zero_phonon_line_eV": 1.43, "relaxation_energy_eV": 0.77, "mean_phonon_energy_meV": 75, "huang_rhys_factor": 10.3, "classical_barrier_to_nonradiative_capture_eV": 0.14, "emission_peak_if_radiative_eV": 0.66, "emission_width_at_300_K_eV": 0.6}}, "ground_state": {"method": "r²SCAN", "program": "our DFT code", "energy_above_hull_meV_per_atom": 0, "magnetic_order": "none"}, "notes_on_the_results": {"notes": ["Aligned by the mean electrostatic potential, HSE06's valence-band top lies 0.90 eV below r²SCAN's, and its conduction-band bottom 0.15 eV above r²SCAN's, whose gap is 1.80 eV with the supercell's settings. These values leave out spin–orbit coupling, which hardly changes the ground state's gap. Unless it is said below, a deep level stays put while those edges move, so its depth changes by that edge's shift.", "With r²SCAN, VASP also relaxed the states that are stable or nearly so in a larger supercell, of 144 atoms whose images lie 13.5 Å apart, and corrected them likewise. That changed their energies by +0.13 eV at +2 and +0.02 eV at +1. The results include those changes, while the structures, the relaxation that follows a capture and any other state's energy are the first cell's. Counting from the valence-band top, the first cell alone gave (+2/+1) at 1.54 eV; (+1/0) not settled. A still larger cell might move (+2/+1) and the formation energy by up to as much again, either way.", "The level (+1/0) isn't given: a further electron may well be held like the one before it, but this method can't show how deeply. It isn't known whether the defect can turn negative.", "At a charge of +2, it has 6 O at 1.91 to 1.96 Å, where Sn had 6 O at 2.06 Å. At a charge of +1, with one unpaired electron and 83% of the atoms' spin on one Mo, it has 6 O at 1.96 to 1.99 Å, where Sn had 6 O at 2.06 Å.", "At a charge of +1 the defect can capture a hole from the valence-band top, which frees 1.43 eV. The atoms then move, by 1.2 amu^½ Å in mass-weighted distance, and give 0.77 eV to phonons, so the emission peaks at 0.66 eV. Of that relaxation, 0.34 eV is the correction for the cell's size, mostly for the ions' polarisation beyond it. The motion and its forces are only those within the cell. By the forces that set off that motion, the phonons' mean energy is 75 meV, and so the Huang–Rhys factor is 10. That makes the band 0.56 eV wide at half its height in the cold, and 0.60 eV at 300 K. The two states' parabolas cross 0.14 eV up, which is the classical barrier to capture without light. Any error in HSE06's gap passes into these energies. Stiff modes rule the phonons' mean energy, so the Huang–Rhys factor is a lower bound. This isn't the light of a transition within Mo's own d or f shells, which wasn't calculated. The hole is taken from its band's edge, though by this method it first traps itself in this crystal, by 0.19 eV, which would lower the zero-phonon line by as much. In our tests in GaN, this method's emission peaks were 0.15 to 0.9 eV too low.", "These further numbers aren't settled. By r²SCAN's own states, at +2, +1 and 0, (+1/0) lies 0.64 eV inside the conduction band.", "These numbers aren't settled, and are only for information. With the Fermi level at the valence-band top, the formation energy came out at 0.46 eV or less at a charge of 0. A bound isn't a run's energy, but that of the next charge with a weakly bound carrier added.", "O₂ is taken as no richer than at 1000 K and 1 bar, and all else is at 0 K. With the Fermi level less than 2.35 eV above the valence-band top its energy is below zero, so it would form until it had pushed the Fermi level back.", "The functionals r²SCAN and HSE06 agree that this defect can turn positive (a donor level), and that it is stable at a charge of +2, +1 and 0. A level counts here however deep it is, and needn't dope the crystal. Further charges may be stable in each. The one level that can be compared is (+2/+1): r²SCAN and HSE06 put it 50% and 40% of the way up their gaps, and differ by 10% of the gap. Levels that aren't settled in r²SCAN or HSE06 are left out of this comparison, and the functionals may differ more on those. These results aren't independent: the hybrid starts from r²SCAN's structures and spins and tries no other charge, and r²SCAN takes HSE06's band edges. The defect wasn't calculated in DD-RSH-CAM.", "Across a series of dopants on Sn's site in this crystal, r²SCAN, HSE06 and DD-RSH-CAM only partly agree on the trend of the levels that all three give as values. Among 12 dopants, 15 pairs of those levels have the same charges and lie at least 5% of the gap apart in some functional, and all three put 10 of these pairs in the same order. That leaves out any level that one of them doesn't settle, on which they may agree less. On whether a dopant can turn positive, negative, both or neither anywhere in the gap, they agree for 8 of the 12 whose stable charges all three give."]}, "run_times": {"this_property": ["Our DFT code, r²SCAN single point (6 atoms, 175 k-points): 2 s on 4 vCPUs (AMD EPYC).", "Our DFT code, HSE06 single point (6 atoms, 175 k-points): 9 s on 16 vCPUs (AMD EPYC).", "Our DFT code, r²SCAN single point with band energies (6 atoms, 250 k-points, bands at 4 k-points): 5 s on 4 vCPUs (AMD EPYC).", "Our DFT code, r²SCAN DFPT Γ-point phonons, permittivity and Born charges with their ground state (6 atoms, 192 k-points, further k-points of its own for the field's response): 4 s on one H100 GPU.", "pydefect, finite-size charge corrections, 11 runs: 2 to 3 s each on 4 vCPUs (AMD EPYC), summing to 26 s.", "Its runs, timed or not, include those on the perfect crystal, and any on an element, but not those behind its hull of competing phases."]}}